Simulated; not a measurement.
{"formula": "HgZnS2", "space_group": "Cm", "property": "point defect", "of": {"defect": "N on S's site", "site": ["S", "2a", 0.9279, 0, 0.317]}, "method": {"name": "HSE06 supercell at one k-point, with the atoms held where r²SCAN left them after a search in PBEsol, and corrected for its size", "program": "VASP 6.6.1, with our DFT code for the band gap and the permittivities, and pydefect 0.10.1 for the correction"}, "notes": ["VASP then ran HSE06 on four of the defect's structures and on the perfect cell, with the atoms held. Those are the states that were stable in r²SCAN or might become so, and the hybrid hasn't tested any other charge. The valence-band top is the perfect cell's highest level, moved by r²SCAN's step from its k-point to the true top, and the gap of 1.5 eV is HSE06's by our DFT code. These values leave out spin–orbit coupling, which hardly changes the ground state's gap.", "Each charge's spin was chosen at a k-point that splits degenerate levels, and in PBEsol unless another came close there, so a higher one may be the true one. Only the nearest neighbours are listed, so longer bonds may be left out."], "caution": "Some of these results are doubtful; see the notes after them.", "values": {"host_band_gap_eV": 1.52, "stable_charges": null, "transition_levels": [{"charges": "+3/+2", "above_valence_band_eV": 0.17, "below_conduction_band_eV": 1.35}, {"charges": "+2/-1", "above_valence_band_eV": null, "below_conduction_band_eV": null}]}, "structure": {"cell": {"a": 13.21, "b": 3.96, "c": 6.98, "beta": 99.4}, "sites": [["Hg", "2a", 0, 0, 0], ["Hg", "2a", 0.2428, 0, 0.7271], ["Zn", "2a", 0.4916, 0, 0.4785], ["Zn", "2a", 0.7483, 0, 0.2392], ["S", "2a", 0.1968, 0, 0.0686], ["S", "2a", 0.4386, 0, 0.7799], ["S", "2a", 0.6703, 0, 0.5165], ["S", "2a", 0.9279, 0, 0.317]], "relaxed_in": "r²SCAN", "starting_structure": "a calculated one from the Alexandria database"}, "ground_state": {"method": "r²SCAN", "program": "our DFT code", "energy_above_hull_meV_per_atom": 29, "magnetic_order": "none"}, "notes_on_the_results": {"notes": ["Charges from +3 to −1 were calculated, in a supercell of 48 atoms whose images lie 10.6 Å apart. There, at one mean-value k-point, away from Γ, VASP relaxed 19 defect structures with PBEsol, and then, with r²SCAN, the best at each charge that the defect held. A relaxation stops, often at its first step in the second functional, once it is predicted to gain under 4 meV more in the first or 8 meV in the second, and that gain is counted. One that runs out of steps may have up to 50 meV left. The size correction (after Kumagai and Oba) uses a static permittivity of 12.5 to 16.0 by axis. Of three sites it is on the one that is lowest at a charge of −1, by 0.03 and 0.15 eV in PBEsol. Its other charges were started only there, and on another site its levels may differ. Of the four sites that S has, only three were calculated.", "The study in r²SCAN has these doubts. The closed shell at a charge of +1 came out unstable beside a stable open one, from whose structure it wasn't started. So a lower form or spin of it may have been missed, and its energy and levels aren't settled. The hybrid ran only on its structures, so a level beside a charge of +1 isn't settled here either.", "As the Fermi level rises through the gap, the defect's charge seems to go from +3 to +2, then −1. (+3/+2) lies 0.17 eV above the valence-band top and 1.35 eV below the conduction-band bottom. (+2/−1) isn't settled, and came out 0.40 eV above the valence-band top and 1.12 eV below the conduction-band bottom. It takes more than one electron at once (negative U), and there the charge +1 lies 0.13 eV higher and 0 lies 0.37 eV higher by a hydrogen-like estimate.", "Counting from the valence-band top, the study from r²SCAN's energies, in the same gap, has (+3/+2) at 0.18 eV; (+2/−1) at 0.30 eV. Not all of that study's levels are settled.", "At a charge of −1, it has 3 Zn at 1.97 Å and 1 Hg at 2.18 Å, where S had 3 Zn at 2.36 Å and 1 Hg at 2.55 Å. At a charge of +2, with one unpaired electron and 71% of the atoms' spin on one N, it has 1 S at 1.66 Å and 2 Zn at 2.01 Å, where S had 3 Zn at 2.36 Å and 1 Hg at 2.55 Å (of which 1 Hg is now 4.23 Å away and 1 Zn is now 3.03 Å away), and lies 1.0 Å off the site, and one S atom has moved 1.5 Å towards the defect's site. At a charge of +3, with two unpaired electrons and 82% of the atoms' spin on one N and one S, it has 1 S at 1.57 Å and 2 Zn at 2.10 Å, where S had 3 Zn at 2.36 Å and 1 Hg at 2.55 Å (of which 1 Hg is now 4.00 Å away and 1 Zn is now 3.21 Å away), and lies 0.8 Å off the site, and one S atom has moved 1.8 Å towards the defect's site.", "At a charge of +3, HSE06 leaves a force of 0.8 eV/Å, net of any in the perfect cell, on an atom, so that state might gain up to some tenths of an eV by relaxing.", "That near the valence-band top, and at so high a charge, (+3/+2) may not lie in the gap at all, given the error of the correction for the cell's size.", "The remaining notes are on the crystal's structure and ground state.", "Without spin–orbit coupling, a narrow gap in r²SCAN of a compound of Sb, Te, Hg or Tl can be too wide as well as too narrow."], "on_the_method": {"known_error": "Only two deep acceptors' levels were checked, which were 0.06 and 0.13 eV deeper than measured."}}, "run_times": {"this_property": ["Our DFT code, r²SCAN single point (8 atoms, 60 k-points): 12 s on 4 vCPUs (Intel Xeon).", "Our DFT code, HSE06 single point (8 atoms, 80 k-points): 56 s on 16 vCPUs (Intel Xeon).", "Our DFT code, r²SCAN single point with band energies (8 atoms, 135 k-points, bands at 4 k-points): 21 s on 4 vCPUs (Intel Xeon).", "Our DFT code, r²SCAN DFPT Γ-point phonons, permittivity and Born charges with their ground state (8 atoms, 128 k-points, further k-points of its own for the field's response): 67 s on 16 vCPUs (AMD EPYC).", "pydefect, finite-size charge corrections, 24 runs: 2 to 3 s each on 4 vCPUs, summing to 58 s.", "Its runs, timed or not, include those on the perfect crystal, and the semilocal search for the defect's structures."]}}